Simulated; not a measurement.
{"formula": "C3H14FGe2InN2O7", "space_group": "P-1", "property": "effective masses", "method": {"name": "r²SCAN+rVV10 without spin–orbit coupling or phonons, as the bare bands' conductivity masses, averaged over each edge's carriers at 300 K", "program": "The DFT code and BoltzTraP2 26.3.1", "known_error": "We have no test on bands as narrow as its holes', whose masses depend strongly on the functional, and whose real carriers often hop as small polarons, while in our tests the electrons' masses of 12 semiconductors were 8% off HSE06's."}, "notes": ["A carrier's mass is the harmonic mean over directions.", "The distance to the next band is the least at one k-point, among the states within 0.1 eV of the edge.", "A density-of-states mass gives the effective density of states at 300 K, and can lie under the conductivity mass where a band isn't parabolic.", "Values are capped at 50 mₑ. A heavier mass is only rough, and the interpolation's noise can make it far too light.", "Coordinates of k are in the reciprocal axes of the conventional cell.", "The remaining notes are on the crystal's structure and ground state.", "The gap in r²SCAN+rVV10 is typically 20 to 30% too narrow, by our tests."], "caution": "The crystal's structure or ground state is in some doubt; see the notes after the results.", "values": {"electron_mass_mₑ": 0.69, "electron_masses_by_direction_mₑ": {"at 4° from b": 0.5, "at 2° from a": 0.6, "normal to the ab plane": 1.6}, "electron_mass_within_layers_mₑ": 0.54, "electron_density_of_states_mass_mₑ": 0.73, "effective_density_of_conduction_states_at_300_K_per_cm3": 1.6e+19, "conduction_bottom_at": "Γ", "distance_to_the_next_conduction_band_eV": 1.74, "hole_mass_mₑ": 20, "hole_masses_by_direction_mₑ": {"at 11° from a": 14, "at 7° from c": 16, "at 11° from the normal to the ac plane": "over 50"}, "hole_mass_within_layers_mₑ": 23, "hole_density_of_states_mass_mₑ": 13, "effective_density_of_valence_states_at_300_K_per_cm3": 1.2e+21, "valence_top_at": "near k = (0.39, −0.19, 0.21)", "distance_to_the_next_valence_band_eV": 0.02}, "structure": {"cell": {"a": 7.021, "b": 7.664, "c": 10.453, "alpha": 100.74, "beta": 93.16, "gamma": 91.42}, "sites": [["N", "2i", 0.1051, 0.0231, 0.2635], ["N", "2i", 0.1387, 0.6486, 0.1697], ["H", "2i", 0.0072, 0.4416, 0.6109], ["H", "2i", -0.0152, 0.0935, 0.2553], ["H", "2i", 0.0014, 0.5988, 0.1602], ["H", "2i", 0.0754, 0.1453, 0.6577], ["H", "2i", 0.1193, 0.9497, 0.4494], ["H", "2i", 0.1863, 0.6517, 0.4983], ["H", "2i", 0.2235, 0.4717, 0.37], ["H", "2i", 0.2107, 0.1126, 0.3053], ["H", "2i", 0.2255, 0.5456, 0.1397], ["H", "2i", 0.341, 0.7596, 0.3165], ["H", "2i", 0.3885, 0.3357, 0.5396], ["H", "2i", 0.3658, 1.0562, 0.6053], ["H", "2i", 0.4787, 0.1775, 0.446], ["H", "2i", 0.433, 0.9931, 0.7335], ["In", "2i", 0.1619, 0.8733, 0.0602], ["Ge", "2i", 0.3514, 0.5735, 0.828], ["Ge", "2i", 0.3564, 0.2201, 0.9486], ["C", "2i", 0.0762, 0.8918, 0.3485], ["C", "2i", 0.1456, 0.5933, 0.3967], ["C", "2i", 0.1881, 0.7244, 0.309], ["O", "2i", 0.1496, 0.1098, 0.9782], ["O", "2i", 0.1749, 0.7155, 0.8718], ["O", "2i", 0.2822, 0.3536, 0.8338], ["O", "2i", 0.3673, 0.2127, 0.4977], ["O", "2i", 0.3653, 0.9521, 0.6477], ["O", "2i", 0.4204, 0.3769, 0.0945], ["O", "2i", 0.4607, 0.9081, 0.1125], ["F", "2i", 0.3967, 0.5548, 0.6635]], "relaxed_in": "r²SCAN+rVV10", "starting_structure": "a measured one from the Crystallography Open Database"}, "ground_state": {"method": "r²SCAN+rVV10", "program": "dft", "energy_above_hull_meV_per_atom": 70, "magnetic_order": "none"}, "notes_on_the_results": {"notes": ["Holes, whose edge lies at a point near k = (0.39, −0.19, 0.21): 14.0 mₑ at 11° from a, 16.5 at 7° from c and 67 at 11° from the normal to the ac plane, with a harmonic mean of 20.4. Within the layers the mass runs from 14.0 mₑ at 11° from a to 60 at 12° from b, with a harmonic mean of 22.7, or 21.9 with the heavier counted as 50. Their density-of-states mass, with all bands and valleys, is 13.1 mₑ. At the edge's own wavevector, the next band lies 0.11 eV lower. Among the states within 0.1 eV of the edge, that vertical distance falls to about 0.02 eV.", "The remaining notes are on the crystal's structure and ground state.", "The crystal's relaxation moved far from the starting structure.", "Its volume ends 6% smaller and its cell's c ends 7% shorter than in the measured structure from which it began. The calculation leaves out thermal and zero-point expansion."]}, "run_times": {"this_property": ["r²SCAN+rVV10 single point with band energies, 6 runs (60 atoms, 18 k-points): from 10 s (bands at 1 k-point) to 70 s (bands at 262 k-points) on 16 vCPUs (AMD EPYC), summing to 4.8 min.", "BoltzTraP2, band interpolation and Boltzmann transport (60 atoms, 8 bands, 574 irreducible k-points): 5 s on 4 vCPUs (AMD EPYC).", "Together these used 78 vCPU-minutes."]}}